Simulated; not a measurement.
{"formula": "Sc4Pd2CuAg", "space_group": "R-3m", "property": "optical response and colour of a metal", "method": {"name": "r²SCAN", "program": "dft", "known_error": "In our tests on 21 metals, its reflectance near 633 nm missed the measured one by 4 percentage points in the median, but by 19 to 28 in copper, TiN and AuAl₂, and in an earlier test by 38 in VN."}, "notes": ["The spectrum is that of independent particles, without local fields or spin–orbit coupling. The free electrons' damping isn't calculated, but taken as 0.1 eV. The transitions between bands are smeared by 0.1 eV, and their lifetimes, which would smooth peaks and dips, are left out.", "A reflectance is a flat surface's at normal incidence, and the colour is that of its mirror reflection in daylight. They and ε are means over polarisations. The film is free-standing and has that mean ε, and the sunlight is AM1.5G. The sphere is far smaller than the wavelength, and a value for a range is a mean over photon energy. The dip is the lowest clear local minimum from 390 to 750 nm, and its place is only rough.", "The lowest plasmon is taken as the first energy at which ε₁ rises through zero with an ε₂ under 2, or under 5 if that zero is sharp. The strongest peak of energy loss can lie far higher. Over 8 eV ε₁ often grazes zero, so the plasmon can be many eV wide, and another zero could have counted. Its energy hasn't been tested against measurement."], "structure": {"cell": {"a": 4.68, "c": 22.936}, "sites": [["Sc", "6c", 0, 0, 0.1215], ["Sc", "6c", 0, 0, 0.3718], ["Pd", "6c", 0, 0, 0.2491], ["Cu", "3a", 0, 0, 0], ["Ag", "3b", 0, 0, 0.5]], "relaxed_in": "r²SCAN", "starting_structure": "a calculated one from the Alexandria database"}, "values": {"unscreened_plasma_energy_of_free_electrons_eV": 5.38, "polarisation_of_plasmon_and_onset": "none, as they are those of the mean ε", "lowest_plasmon_eV": 11.99, "interband_onset_eV": null, "reflectance_percent": {"450 nm": 26, "550 nm": 37, "633 nm": 53, "650 nm": 56}, "permittivity_at_633_nm": {"ε1": -4.0, "ε2": 5.8}, "dip_in_reflectance": {"wavelength_nm": 480, "reflectance_percent": 21}, "interband_ε2": {"0.5 eV": 42, "0.75 eV": 15, "1 eV": 9.0, "1.25 eV": 7.4, "1.5 eV": 6.0, "2 eV": 5.4, "3 eV": 6.9, "5 eV": 9.6}, "plasmonic_quality_−ε1/ε2_at_633_nm": 0.69, "colour_CIELAB": {"L*": 68, "a*": 13, "b*": 18, "C*": 23}, "sunlight_absorbed_by_an_opaque_piece_percent": 39, "daylight_through_a_10_nm_film_percent": 60, "width_of_hyperbolic_range_eV": 0.0, "absorption_of_a_small_sphere_in_water_um2_per_um3": {"400 to 700 nm": 28, "700 to 1350 nm": 8.2}, "mean_interband_ε2_from_800_to_2500_nm": 12}, "ground_state": {"method": "r²SCAN", "program": "dft", "energy_above_hull_meV_per_atom": 9, "magnetic_order": "none"}, "notes_on_the_results": {"notes": ["The mean ε₁ first rises through zero at 2.37 eV, but with an ε₂ of 4.4 that is too damped to count as a plasmon. With such a loss a zero counts only if its width is under a fifth of its energy, and this one's width is 0.81 eV. The lowest zero that is sharp, or has little loss, is the plasmon at 11.99 eV.", "Up to 8 eV, the mean ε₂ of the transitions between bands has a local peak of 10 at 4.6 eV. It is already over 1 at 0.3 eV, the lowest energy that is looked at, so no onset is given. A clear window, in which it stays under 1 just above the plasmon, is looked for only where the plasmon lies under 5 eV.", "Between 0.5 and 5 eV, a small sphere of it in water absorbs with its most prominent peak at 2.20 eV, where its cross-section for each volume is 42 μm² per μm³ and ε is −1.8 + 4.9i for the polarisation that absorbs most. The sphere's plasmon needs ε₁ near −3.5 and a small ε₂.", "From 5.14 eV to 5.21 eV, ε₁ is negative for one polarisation and positive for another. But to count as hyperbolic it has to be larger in size than ε₂ in both, and no such range is 0.05 eV wide. Within that stretch it comes nearest at 5.18 eV, where ε is 0.33 + 10i across c and −0.27 + 9.9i along c."]}, "run_times": {"this_property": ["r²SCAN single point with independent-particle optics (8 atoms, 500 k-points, 133 bands, k·p interpolation between the k-points): 69 s on 4 vCPUs (AMD EPYC)."]}}